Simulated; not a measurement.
{"formula": "UB4O8", "space_group": "C2/c", "property": "refractive index and optical absorption", "method": {"name": "r²SCAN+U by independent particles, moved to HSE06's gap, without excitons, local fields, phonons or spin–orbit coupling", "program": "dft", "known_error": "We have no test on magnets, and in our tests on 54 other crystals with direct gaps over 1.2 eV, it missed the refractive index measured below the gap by 3% on average."}, "notes": ["Spin–orbit coupling, which is left out, splits a partly filled f shell, and may change the gap and this spectrum markedly.", "The onsets share the error of HSE06's gap. We have no test on such magnets, and in our tests on four magnetic dioxides of actinides HSE06 missed the measured gap by 0.3 eV on average.", "The remaining notes are on the crystal's structure and ground state.", "The ground state's moments on uranium are the spins alone, without the orbital moments that spin–orbit coupling brings. The real moments on uranium, and their order, may be quite different, or they may vanish.", "In our tests on UO₂, CeO₂ and CeF₃, the gap in r²SCAN+U was about 1 to 3 eV too narrow (against the measured gaps in Chen and Kaltsoyannis, J. Phys. Chem. C 126, 11426, 2022; Lukens et al., Chemical Science, 2023; and Itoh et al., Journal of Luminescence, 2009).", "r²SCAN+U can choose the wrong magnetic order, or give one to a crystal that really has none."], "caution": "The crystal's structure or ground state is in some doubt; see the notes after the results.", "structure": {"cell": {"a": 15.898, "b": 4.222, "c": 7.264, "beta": 114.11}, "sites": [["U", "4e", 0, 0.1632, 0.25], ["B", "8f", 0.1402, 0.3129, 0.9959], ["B", "8f", 0.1951, 0.1963, 0.7047], ["O", "8f", 0.0519, 0.231, 0.9967], ["O", "8f", 0.132, 0.1953, 0.8015], ["O", "8f", 0.1547, 0.3493, 0.5109], ["O", "8f", 0.2164, 0.1455, 0.1691]], "relaxed_in": "r²SCAN+U (U = 1 eV on uranium)", "starting_structure": "a calculated one from the Materials Project"}, "values": {"refractive_index_at_long_wavelengths": 1.87, "electronic_permittivity": 3.51, "refractive_index_at_589_nm": 1.9, "refractive_index_at_589_nm_by_polarisation": {"nearly perpendicular to the bc plane": 1.88, "along b": 1.88, "at 4° from c": 1.95}, "birefringence_at_long_wavelengths": 0.055, "birefringence_at_589_nm": 0.069, "abbe_number": 38, "onset_of_direct_absorption_at_1_per_μm_eV": 3.2, "onset_above_band_gap_eV": 0.36, "onset_of_direct_absorption_at_10_per_μm_eV": 5.74, "direct_absorption_at_589_nm_per_μm": 0, "efficiency_of_an_ideal_solar_cell_0.5_μm_thick_by_direct_absorption_percent": 2.7}, "ground_state": {"method": "r²SCAN+U", "program": "dft", "energy_above_hull_meV_per_atom": 0, "magnetic_order": "ferromagnetic", "kind_of_order_is_decided_in_this_method": false}, "notes_on_the_results": {"notes": ["Every transition is moved up by 1.49 eV, which makes the least direct gap 2.84 eV, as in HSE06. That is also its band gap.", "The transition across r²SCAN+U's least direct gap, at Γ, is forbidden or nearly so: its Kane energy 2|p|²/m is under 0.01 eV. No transition at that point up to 3.0 eV higher has a mean Kane energy of 1 eV.", "Direct absorption that is under 1 per μm, but can still matter in a thick piece, begins at the least direct gap of 2.84 eV.", "Some polarisation reaches 1 per μm at 3.11 eV, and at 4.59 eV all of them do, a spread of 1.48 eV. The first polarisation lies at 12° from c and the last nearly perpendicular to the bc plane, 87° apart. In between, the strongest absorption falls back to 1.0 per μm, at 3.95 eV.", "Up to 10 eV, the mean ε₂, smoothed, has a peak of 1.8 at 6.7 eV.", "Sunlight (AM1.5G) offers 2.8 mA/cm² above the band gap of 2.84 eV, of which a film 500 nm thick on a mirror, with no reflection at its front, absorbs 1.2. With only the radiative loss of a perfect absorber with that gap, a film's efficiency would be 2.7%. That is as uncertain as the absorption near the edge.", "The shift exceeds the gap that it corrects, so the strength of the absorption near the edge is uncertain. Where that absorption is strong, the index is uncertain too, even at long wavelengths. In a magnet one shift for all transitions is crude, and those within an ion's own shell, which colour many such crystals, are missing. With uranium, spin–orbit coupling could lower the edge by anything from almost nothing to about 1.2 eV, depending on which states form it. If p, d or f levels of uranium form a band edge, spin–orbit coupling mixes them, which can brighten a weak or forbidden transition, though not one that parity forbids, and can shrink the spread between polarisations. r²SCAN+U misplaces the f levels of uranium, so the transitions from or to them are unreliable.", "The remaining notes are on the crystal's structure and ground state.", "The magnetic order is undecided, since the lowest states are too close to rank with confidence.", "The gap depends on the order: in r²SCAN+U and on the same k-points, another state, with opposed spins and no net moment, has a gap that is 0.46 eV wider."]}, "run_times": {"this_property": ["HSE06 single point with band energies, 2 runs (26 atoms, 36 k-points, bands at 3 k-points, spin-polarised): 3.4 to 4.2 min each on 16 vCPUs (AMD EPYC).", "PBEsol+U single point, 2 runs (26 atoms, 12 k-points, spin-polarised): 10 to 66 s each on 4 vCPUs (AMD EPYC).", "PBEsol+U search for the lowest filling of the orbitals (26 atoms, 12 k-points, spin-polarised, light settings): 2.6 min on 4 vCPUs (AMD EPYC).", "r²SCAN+U single point with independent-particle optics, 2 runs (26 atoms, 240 k-points, spin-polarised): 71 s (1 k-point for the optics, 55 empty bands) and 9.8 min (83 empty bands) on 16 vCPUs (AMD EPYC).", "Together these used 5.2 vCPU-hours."]}}